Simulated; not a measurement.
{"formula": "Mn4OF6", "space_group": "P6_3mc", "property": "orbital make-up of the electronic states", "method": {"name": "r²SCAN+U (U = 1.7 eV on Mn), with Löwdin's projections of the states", "program": "our DFT code", "known_error": "In our tests on eleven compounds of Cr to Ni, VASP's U, which acts on other orbitals than our DFT code's, gave the d states 1 to 9 points more of the valence edge, in one made the lowest empty state another band's, and moved the d states' centre up by up to 0.4 eV and the anion's p down by up to 0.6 in the five where those were compared, while another choice of orbitals often changes a share by 10 to 60% of itself."}, "notes": ["Our DFT code projects the states on free atoms' orbitals, made orthogonal by Löwdin's method, and our own script averages over energy, so counts and shares are approximate.", "A shell's centre is the mean energy of the middle 80% of its filled states, over all its element's atoms, and its marks are the means around their 10% and 90% points. Its count includes its share of the bonds, so a formally empty shell has one too.", "What a shell has below the lowest energy that is counted, as in the 2s bands of N, O and F, is left out, so its count can be short.", "Energies are from the valence-band top, and states are counted down to −12 eV. A shell may have gaps between its marks, so its centre is a mean and needn't be a level. Weight in a distant band can pull a mark far out, and the centre too.", "The U lowers the filled states of the shell that it acts on and raises the empty ones, so these figures depend on its size.", "The shares of the highest filled and the lowest empty state are means over any states that are degenerate with them. Those within 0.3 eV can differ, since a flatter band nearby can outweigh that state.", "The remaining notes are on the crystal's structure and ground state.", "In our tests on five chlorides and bromides, the gap in r²SCAN with a U was up to 1.5 eV too narrow. We have tested no fluoride, whose gap may be several eV too narrow.", "r²SCAN+U can choose the wrong magnetic order, or give one to a crystal that really has none."], "caution": "Some of these results are doubtful; see the notes after them.", "values": {"filled_shells": {"Mn 3d": {"electrons_per_atom": 5.1, "centre_eV": -2.33, "lower_mark_eV": -5.2, "upper_mark_eV": -0.7}, "O 2p": {"electrons_per_atom": 5.3, "centre_eV": -2.79, "lower_mark_eV": -5.4, "upper_mark_eV": -0.3}, "F 2p": {"electrons_per_atom": 5.7, "centre_eV": -4.92, "lower_mark_eV": -6.2, "upper_mark_eV": -2.9}}, "shares_within_0.3_eV_of_the_valence_band_top_percent": {"Mn 3d": 51, "O 2p": 32, "F 2p": 13, "the rest": 5}, "shares_within_0.3_eV_of_the_conduction_band_bottom_percent": {"Mn 3d": 6, "O 2p": 2, "F 2p": 2, "the rest": 90}, "shares_of_the_highest_filled_state_percent": {"Mn 3d": 48, "O 2p": 33, "F 2p": 14, "the rest": 5}, "shares_of_the_lowest_empty_state_percent": {"Mn 3d": 6, "O 2p": 2, "F 2p": 1, "the rest": 92}}, "structure": {"cell": {"a": 7.32, "c": 5.52}, "sites": [["Mn", "2b", "1/3", "2/3", 0], ["Mn", "6c", 0.1842, 0.8158, 0.4785], ["O", "2b", "1/3", "2/3", 0.3526], ["F", "6c", 0.1295, 0.8705, 0.0861], ["F", "6c", 0.4591, 0.5409, 0.7552]], "relaxed_in": "r²SCAN+U (U = 1.7 eV on Mn)", "starting_structure": "a calculated one from the Alexandria database"}, "ground_state": {"method": "r²SCAN+U", "program": "our DFT code", "energy_above_hull_meV_per_atom": 53, "magnetic_order": "antiferromagnetic"}, "notes_on_the_results": {"notes": ["The rest of the states lies in shells that aren't named, such as most elements' outer s, or in no orbital, as between the atoms. At the conduction-band bottom it is so large that the named shells are a poor description. Most metals' empty p shells aren't projected on, so their neighbours' counts and shares take in part of that weight.", "The remaining notes are on the crystal's structure and ground state.", "Another structure of this formula, one from the Materials Project in space group P4_2/nmc, lies 49 meV per atom below the crystal.", "In its magnetic order, a distortion strains the crystal by up to 0.3% and shifts atoms by up to 0.01 Å, which is averaged out in the structure that is given."]}, "run_times": {"this_property": ["Our DFT code, r²SCAN+U single point with density of states (22 atoms, 80 k-points, 810-point k-mesh for the density of states, spin-polarised): 4.0 min on 16 vCPUs (Intel Xeon)."]}}